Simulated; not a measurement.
{"formula": "Ti2NbMn", "space_group": "P4/mmm", "property": "plasma frequency and Fermi velocity", "method": {"name": "r²SCAN", "program": "The DFT code and BoltzTraP2 26.3.1", "known_error": "In our tests on 28 metals, its plasma frequencies missed the measured ones by 13% in the median and were mostly too high, most of all in the magnets Fe and FeSn, at 1.7 and 2.6 times the measured."}, "notes": ["BoltzTraP2 interpolated the bands from 312 irreducible k-points. The sums over the Fermi surface are at 300 K, without spin–orbit coupling. The plasma frequency is Drude's, unscreened. All electrons are taken to have one mean free path λ, which isn't calculated. Correlations that make electrons heavier are left out."], "structure": {"cell": {"a": 2.985, "c": 6.897}, "sites": [["Ti", "2g", 0, 0, 0.2941], ["Nb", "1c", 0.5, 0.5, 0], ["Mn", "1d", 0.5, 0.5, 0.5]], "relaxed_in": "r²SCAN", "starting_structure": "a calculated one from the Alexandria database"}, "values": {"plasma_frequency_eV": 4.97, "rms_fermi_velocity_1e5_m_per_s": 4.4, "resistivity_times_mean_free_path_1e-16_ohm_m2": 9.31, "lowest_plasma_frequency_eV": 3.73, "highest_plasma_frequency_eV": 5.48, "resistivity_times_mean_free_path_along_best_axis_1e-16_ohm_m2": 7.6, "resistivity_times_mean_free_path_along_worst_axis_1e-16_ohm_m2": 16.9}, "ground_state": {"method": "r²SCAN", "program": "dft", "energy_above_hull_meV_per_atom": 32, "magnetic_order": "none"}, "notes_on_the_results": {"notes": ["The plasma frequency is 5.48 eV in the ab plane and 3.73 along c, with a root mean square of 4.97. On their own k-mesh, these sums have 0.75 states per eV and atom at the Fermi level.", "The resistivity times λ is 7.60 × 10⁻¹⁶ Ω m² in the ab plane and 16.9 along c, with a harmonic mean of 9.31."]}, "run_times": {"this_property": ["r²SCAN single point with band energies, 3 runs (4 atoms, 726 k-points): from 9 s (bands at 126 k-points) to 11 s (bands at 312 k-points) on 4 vCPUs (AMD EPYC), summing to 30 s.", "BoltzTraP2, band interpolation and Boltzmann transport, 2 runs (4 atoms, 6 bands): 4 s (126 irreducible k-points) and 5 s (312 irreducible k-points) on 4 vCPUs (AMD EPYC).", "Together these used 2.6 vCPU-minutes."]}}